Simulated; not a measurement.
{"material": "I4/mcm Nb₅Ge₃(101) on P6₃/mmc Cr₂AlC(0001)", "family": "joints between two conductors", "design": {"substrate": "Cr2AlC", "film": "Nb5Ge3", "fit": 1}, "method": "One abrupt interface between two stoichiometric slabs in vacuum, at 0 K, with the film strained to the substrate. Indices are on the axes of each space group's standard setting. Each crystal was relaxed beforehand in r²SCAN+rVV10 in VASP. The learned potential PET-MAD ranked its faces and endings, and with D3 chose the arrangement, and but for magnetic metals and some other magnets set the film's thinning and inner displacements and each slab's far face, which DFT holds as they are. r²SCAN+rVV10 in our DFT code (PAW, 480 eV, dipole correction) relaxed up to 6 Å on each side of the interface, and the same atoms of each slab alone, for up to three pairs of endings. The values are those of the pair with the highest work of separation less the cost of its two cuts, which is the potential's less what the bare slabs gain in DFT.", "check_against_measurements": {"summary": "The works were compared with published values for 30 pairs. The 6 pairs of solid elements, whose values rest on estimated surface energies, were 0.27 J/m² off (root mean square), but the 24 of a metal on a carbide, nitride or boride, mostly measured as liquid drops and then raised by 28% (the median by which the solid metals' calculated surface energies exceed their liquids' measured surface tensions), were 1.3 J/m² too high on average, and their differences hardly beat predicting none (1.15 against 1.26 J/m²). The work functions of 41 faces, nearly all of elements, were 0.31 eV off, and 0.11 eV too low on average. Works between other compounds, and the distance, are unchecked. About a fifth of the library was added after this comparison: most of its magnets, ordered alloys and semimetals, every crystal of over 24 atoms, and those with Pr, Nd or a noble gas.", "properties": {"work of separation": {"bar": "missed, with an error in a change of 1.18 J/m², against a bar of 0.45 and 1.44 for predicting no change", "least_change_taken_as_resolved": "1.45 J/m²"}, "contact potential": {"bar": "missed, with an error in a change of 0.41 eV, against a bar of 0.30 and 0.82 for predicting no change", "least_change_taken_as_resolved": "0.45 eV"}}}, "warnings": ["Cr₂AlC is taken to have no magnetic order, and so has no spin here, whether or not r²SCAN would give it a moment.", "Nothing tests how far the two crystals would react in time, or whether this interface could be grown. Other faces, endings or oxygen contents can give very different values."], "substrate": {"formula": "Cr2AlC", "space_group": "P6_3/mmc", "lattice_lengths_A": [2.824, 2.824, 12.603], "face": "(0001)", "cells_in_the_ending": 1, "outer_planes_before_relaxing": "Cr, C at 1.1 Å, Cr at 2.1 Å", "on_the_relaxed_bare_face": "each element's outermost atom lies at a depth of 0.0 Å for Cr, 1.0 Å for C and 4.2 Å for Al", "bare_work_function_eV": 4.71}, "film": {"formula": "Nb5Ge3", "space_group": "I4/mcm", "lattice_lengths_A": [10.162, 10.162, 5.123], "face": "(101)", "cells_in_the_ending": 1, "outer_planes_before_relaxing": "Nb, NbGe at 0.5 Å, Nb₂Ge at 0.8 Å, Ge at 1.2 Å", "on_the_relaxed_bare_face": "each element's outermost atom lies at a depth of 0.0 Å for Nb and 0.2 Å for Ge", "note": "The lattice lengths are the unstrained crystal's, and the bare levels the strained film's.", "bare_work_function_eV": 4.06}, "fit": "1 cell of Nb₅Ge₃(101) on 8 of Cr₂AlC(0001), with [1-1-1] along [5-4-10], in 55.3 Å² and 112 atoms; the film is strained by −0.7% and −3.7% in the plane and +1.9% along its normal", "values": {"work_of_separation_J_per_m2": 4.7, "shortest_distance_across_A": 2.46, "contact_potential_eV": -0.65}, "standard_errors": {}, "definitions": {"work_of_separation_J_per_m2": "The energy to part the interface into two relaxed slabs, with the film still strained.", "shortest_distance_across_A": "The shortest distance between an atom of the substrate and one of the film.", "contact_potential_eV": "The film's work function less the substrate's, on the bare faces that join."}, "search": ["the learned potential PET-MAD, with D3's dispersion, relaxed 96 placings of 6 pairs of endings, and has a work of separation of 4.92 J/m² for this one", "Cr₂AlC ends, before relaxing and in one cell of its face, in Cr, C at 1.1 Å, Cr at 2.1 Å", "Nb₅Ge₃ ends, before relaxing and in one cell of its face, in Nb, NbGe at 0.5 Å, Nb₂Ge at 0.8 Å, Ge at 1.2 Å"], "other_endings": ["in the same DFT with Nb₅Ge₃ ending in NbGe, Nb₂Ge at 0.4 Å, Ge at 0.8 Å, Nb at 1.2 Å, which ranks 0.29 J/m² behind: contact potential −0.65 eV and work of separation 4.53 J/m², with a bare work function of 4.06 eV for Nb₅Ge₃ and Ge–Cr nearest across (its joined cell's furthest atom, of Ge, moved 0.32 Å)", "in the same DFT with Nb₅Ge₃ ending in Nb, Nb at 0.7 Å, NbGe at 1.2 Å, Nb₂Ge at 1.5 Å, which ranks 0.65 J/m² behind: contact potential −0.98 eV and work of separation 4.19 J/m², with a bare work function of 3.73 eV for Nb₅Ge₃ and Nb–Cr nearest across (its joined cell's furthest atom, of Nb, moved 0.61 Å)"], "bonding": "shortest distance across 2.46 Å (Ge–Cr, the film's atom first); contacts within 1.17 times their covalent radii and 0.7 Å of both atoms' shortest: Ge–Cr 16.3 per nm² at 2.46–2.78 Å, Nb–Cr 25.3 per nm² at 2.61–3.22 Å", "structure": {"cell_A": [[-1.412, 7.338, 0.0], [-7.061, -2.446, 0.0], [0.0, 0.0, 38.4]], "symbols": "Al Cr C Cr Al Cr C Cr Al Cr C Cr Al Cr C Cr Al Cr C Cr Al Cr C Cr Al Cr C Cr Al Cr C Cr Al Cr C Cr Al Cr C Cr Al Cr C Cr Al Cr C Cr Al Cr C Cr Al Cr C Cr Al Cr C Cr Al Cr C Cr Nb Ge Nb Nb Ge Nb Ge Nb Nb Ge Nb Nb Ge Nb Ge Nb Nb Ge Nb Nb Ge Nb Ge Nb Nb Ge Nb Nb Ge Nb Ge Nb Nb Ge Nb Nb Ge Nb Ge Nb Nb Ge Nb Nb Ge Nb Ge Nb", "substrate_atoms": 64, "positions_from_the_learned_potential_A": [[-5.65, 1.64, 6.66], [-4.24, 0.82, 8.84], [-5.65, 0.0, 9.89], [-5.65, 1.63, 10.97], [-4.24, 0.81, 13.07], [-5.66, 1.6, 15.18], [-5.67, -0.03, 16.32], [-4.23, 0.81, 17.28], [-7.07, 4.08, 6.66], [-5.65, 3.26, 8.84], [-7.06, 2.45, 9.89], [-7.06, 4.08, 10.97], [-5.66, 3.26, 13.08], [-7.06, 4.09, 15.23], [-7.06, 2.45, 16.23], [-5.61, 3.2, 17.33], [-2.83, 1.64, 6.66], [-1.41, 0.82, 8.84], [-2.82, 0.0, 9.89], [-2.82, 1.63, 10.97], [-1.4, 0.82, 13.07], [-2.82, 1.64, 15.14], [-2.83, -0.0, 16.18], [-1.44, 0.82, 17.26], [-4.24, 4.08, 6.66], [-2.82, 3.26, 8.84], [-4.24, 2.45, 9.89], [-4.24, 4.08, 10.97], [-2.83, 3.27, 13.07], [-4.26, 4.08, 15.18], [-4.21, 2.45, 16.22], [-2.8, 3.29, 17.32], [-4.24, -0.81, 6.66], [-4.24, 5.71, 8.84], [-5.65, 4.9, 9.89], [-4.24, -0.81, 10.97], [-4.24, 5.71, 13.08], [-4.27, -0.85, 15.2], [-5.66, 4.88, 16.32], [-4.2, 5.72, 17.3], [-7.07, -0.81, 6.66], [-5.65, -1.63, 8.84], [-7.06, -2.44, 9.89], [-7.06, -0.81, 10.97], [-5.65, -1.64, 13.08], [-7.04, -0.82, 15.21], [-8.45, 4.89, 16.31], [-5.63, -1.65, 17.53], [-1.42, 4.08, 6.66], [-7.06, 0.82, 8.84], [-1.41, 2.45, 9.89], [-1.41, 4.08, 10.97], [-7.06, 0.8, 13.07], [-1.4, 4.08, 15.14], [-1.41, 2.47, 16.22], [-7.07, 0.87, 17.35], [-2.83, 6.53, 6.66], [-1.41, 5.71, 8.84], [-2.82, 4.9, 9.89], [-2.82, 6.52, 10.97], [-1.4, 5.72, 13.07], [-2.79, 6.53, 15.16], [-2.83, 4.89, 16.19], [-1.46, 5.67, 17.33], [-2.08, 4.45, 31.74], [-5.03, 0.58, 31.37], [-2.56, -0.29, 31.15], [-0.45, 2.24, 31.29], [-4.66, 4.49, 31.45], [-6.53, 2.62, 30.86], [-1.4, 6.85, 30.82], [-3.33, 2.36, 30.34], [-4.98, -1.61, 29.75], [-1.29, 3.69, 29.19], [-3.23, 5.43, 29.07], [-0.91, 1.13, 28.92], [-5.13, 3.6, 28.86], [-5.8, 0.96, 28.65], [-3.36, 0.12, 28.43], [-7.67, 3.58, 28.08], [-3.21, 2.58, 27.34], [-6.13, -1.34, 26.93], [-5.09, 5.19, 26.69], [-1.51, 0.16, 26.54], [-5.74, 2.6, 26.54], [-7.66, 0.74, 26.39], [-2.54, 4.89, 26.14], [-4.48, 0.41, 25.73], [-7.57, 3.79, 25.02], [-2.44, 1.76, 24.6], [-4.39, 3.47, 24.36], [-3.48, 6.49, 24.21], [-6.31, 1.6, 24.21], [-6.95, -0.99, 24.1], [-5.92, 5.52, 23.79], [-1.76, 4.05, 23.42], [-4.36, 0.61, 22.65], [-1.65, 6.44, 22.3], [-6.26, 3.19, 22.03], [-4.13, 5.54, 21.79], [-6.9, 0.61, 21.89], [-1.67, 1.23, 21.84], [-3.66, 2.99, 21.71], [-5.67, -1.6, 21.08], [-1.64, 4.12, 20.24], [-3.85, -0.64, 19.45], [-5.66, 1.33, 19.7], [-4.58, 4.23, 19.5], [-0.38, 1.85, 19.32], [-2.56, 6.69, 19.57], [-7.07, 3.59, 19.36], [-2.97, 1.79, 19.42]], "relaxed_positions_A": [[-5.65, 1.64, 6.66], [-4.24, 0.82, 8.84], [-5.65, 0.0, 9.89], [-5.65, 1.63, 10.97], [-4.25, 0.82, 13.05], [-5.65, 1.61, 15.14], [-5.67, -0.02, 16.26], [-4.23, 0.82, 17.24], [-7.07, 4.08, 6.66], [-5.65, 3.26, 8.84], [-7.06, 2.45, 9.89], [-7.06, 4.08, 10.97], [-5.66, 3.27, 13.06], [-7.07, 4.08, 15.16], [-7.07, 2.45, 16.19], [-5.64, 3.23, 17.26], [-2.83, 1.64, 6.66], [-1.41, 0.82, 8.84], [-2.82, 0.0, 9.89], [-2.82, 1.63, 10.97], [-1.41, 0.82, 13.05], [-2.83, 1.64, 15.12], [-2.84, 0.0, 16.16], [-1.43, 0.81, 17.21], [-4.24, 4.08, 6.66], [-2.82, 3.26, 8.84], [-4.24, 2.45, 9.89], [-4.24, 4.08, 10.97], [-2.84, 3.28, 13.04], [-4.24, 4.07, 15.15], [-4.22, 2.45, 16.2], [-2.81, 3.28, 17.28], [-4.24, -0.81, 6.66], [-4.24, 5.71, 8.84], [-5.65, 4.9, 9.89], [-4.24, -0.81, 10.97], [-4.25, 5.71, 13.06], [-4.27, -0.83, 15.15], [-5.67, 4.89, 16.24], [-4.22, 5.71, 17.22], [-7.07, -0.81, 6.66], [-5.65, -1.63, 8.84], [-7.06, -2.44, 9.89], [-7.06, -0.81, 10.97], [-5.66, -1.63, 13.05], [-7.04, -0.82, 15.16], [-8.46, 4.88, 16.25], [-5.64, -1.65, 17.41], [-1.42, 4.08, 6.66], [-7.06, 0.82, 8.84], [-1.41, 2.45, 9.89], [-1.41, 4.08, 10.97], [-7.06, 0.81, 13.05], [-1.41, 4.08, 15.12], [-1.42, 2.46, 16.18], [-7.09, 0.83, 17.27], [-2.83, 6.53, 6.66], [-1.41, 5.71, 8.84], [-2.82, 4.9, 9.89], [-2.82, 6.52, 10.97], [-1.42, 5.72, 13.04], [-2.81, 6.52, 15.13], [-2.83, 4.89, 16.18], [-1.44, 5.67, 17.27], [-2.07, 4.49, 31.7], [-5.01, 0.62, 31.33], [-2.55, -0.25, 31.1], [-0.44, 2.28, 31.25], [-4.65, 4.52, 31.41], [-6.52, 2.66, 30.82], [-1.39, 6.89, 30.78], [-3.32, 2.4, 30.3], [-4.97, -1.57, 29.71], [-1.28, 3.73, 29.15], [-3.22, 5.46, 29.03], [-0.89, 1.17, 28.88], [-5.12, 3.64, 28.82], [-5.79, 1.0, 28.61], [-3.35, 0.16, 28.39], [-7.66, 3.62, 28.04], [-3.19, 2.62, 27.29], [-6.12, -1.3, 26.89], [-5.07, 5.23, 26.65], [-1.5, 0.2, 26.5], [-5.73, 2.64, 26.5], [-7.65, 0.78, 26.35], [-2.53, 4.93, 26.1], [-4.47, 0.45, 25.69], [-7.56, 3.83, 24.98], [-2.43, 1.79, 24.56], [-4.38, 3.51, 24.32], [-3.46, 6.53, 24.17], [-6.3, 1.64, 24.17], [-6.93, -0.94, 24.05], [-5.9, 5.57, 23.74], [-1.75, 4.11, 23.39], [-4.35, 0.69, 22.65], [-1.64, 6.46, 22.23], [-6.23, 3.26, 22.0], [-4.14, 5.62, 21.71], [-6.89, 0.68, 21.84], [-1.63, 1.27, 21.82], [-3.61, 3.06, 21.67], [-5.67, -1.54, 21.09], [-1.62, 4.13, 20.1], [-3.96, -0.69, 19.3], [-5.69, 1.44, 19.67], [-4.53, 4.2, 19.41], [-0.36, 1.86, 19.25], [-2.64, 6.74, 19.5], [-7.09, 3.69, 19.33], [-2.98, 1.67, 19.48]], "largest_force_eV_per_A": 0.058}, "run_times": ["structure search with the learned potential PET-MAD and D3 (112 atoms): 284 s on 16 vCPUs (AMD EPYC).", "r²SCAN+rVV10 relaxation of a slab in our DFT code, 7 runs (48 to 112 atoms): 67 to 392 s each on 16 vCPUs (Intel Xeon).", "r²SCAN+rVV10 single point of a slab in our DFT code, 7 runs (48 to 112 atoms): 50 to 304 s each on 16 vCPUs (Intel Xeon)."]}